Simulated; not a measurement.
{"step": "Si3H8* → SiH3SiHSiH3* + H*", "face": "C54-TiSi₂(111)", "about": "Part of a network of reactions for the thermal atomic layer deposition of TiSi2 on itself. The slab was cut from the crystal at rev-vdW-DF2's lattice (a = 4.805, b = 8.267, c = 8.541 Å), and is 6.9 Å thick, with its lowest 42% of atoms held and Si outermost. In rev-vdW-DF2 it had the lowest surface energy of 26 endings of 9 low-index faces that aren't polar, each in its smallest cell, at chemical potentials midway between those of the film's equilibria with its two neighbouring solids. In rev-vdW-DF2's tests of this slab with Cl, CO and an adatom, a finer k-mesh than the energies' moved an energy of adsorption by up to 0.01 eV (1.1%), a wider cell (where the site was the same) by 0.006 eV (0.5%), and more held layers by 0.04 eV (3.5%), where the percentages are of those energies' mean size. The film is taken to be this form of the crystal, though it may grow in another, or be amorphous.", "method": "Plane-wave PAW DFT in our DFT code. rev-vdW-DF2 made the structures and vibrations, from starts that learned potentials proposed, and r²SCAN+rVV10, optB88-vdW and RPBE are single points on those structures. optB88-vdW is close kin to rev-vdW-DF2, so their agreement shows little, and RPBE has no dispersion, so it binds large fragments too weakly. A star marks what is adsorbed. Each fragment is alone in its cell on a clean face, where a film that grows is crowded and rough. Energies are electronic, with no zero-point energy unless they say so. The slab is Ti24Si48, with its lowest 30 atoms held, in a cell of 1.36 nm² by 25 Å, with a dipole correction. Its k-mesh is 2×2 shifted for structures and 3×3 for energies, which are extrapolated from a Gaussian smearing of 0.2 eV. Each energy had a search for lower electronic states. rev-vdW-DF2's also tested for a magnet, and the other methods have spin only where it found one. Wavenumbers are with the slab held still, so by the reduced mass the stretch of a bond to one of its atoms is too low, by up to about half where that atom is much the lighter. Reactants and products are each at their lowest found, and apart, from runs that aren't among those timed here. For a metal complex that any cycle doses, a whole silane, H2, O2, O3 and N2O, that is only among the forms in which it lands from the gas. Free molecules and solids were relaxed in rev-vdW-DF2 too, in cells and meshes of their own, and each method has one cutoff for them and the slab. Atoms count as bonded within 1.22 times the sum of their covalent radii plus 0.1 Å, and hollows of different stacking aren't told apart.", "search": "The learned potential PET-MAD began 18 scans and 40 guesses with the bonds half made, and refined the lowest, which it also tried at 24 other places. Another learned potential climbed from 32 copies of the lowest tops. DFT tried 3 of the lowest paths, and a lower one may exist. Moves between sites and conformers are taken to be faster than the step. One calculator jumped between all these structures, which is the likely cause of any warning on its trajectory's energy.", "known_errors": ["Against 15 barriers of small molecules on Ru, Rh, Ir and NiAl, derived from measurements (three are those of functionals that match molecular beams, one of them RPBE), the mean absolute error was 0.41 eV (46% of the mean size) in rev-vdW-DF2, 0.50 (55%) in r²SCAN+rVV10, 0.35 (39%) in optB88-vdW and 0.16 (18%) in RPBE. On average rev-vdW-DF2 put the 7 from the gas 0.56 eV (77%) too low, the 5 splittings on the surface 0.29 eV (31%) too low and the 3 recombinations 0.28 eV (22%) too high. In rev-vdW-DF2, 29 differences between them of over 0.2 eV (0.87 on average) were 58% off, and 86% had the right sign. So rev-vdW-DF2 missed our pass mark (0.2 eV and 25%, with differences under 50% off and 85% right in sign). RPBE met it. Trends between faces are barely tested. No measured case had a halogen, a precursor or a large ligand, or was on Mo or a silicide.", "A random 162 steps were searched again on PET-MAD alone, about three times as hard and from another seed. In rev-vdW-DF2 its top was over 0.1 eV lower (about 14% of a typical barrier) in 24, and that much higher in 11. Only 10 of the lower ones were converged saddles that lead to the products, and those were at most 0.5 eV lower.", "As a test of the program alone, VASP made r²SCAN+rVV10 single points on the same structures for 1099 steps of smaller fragments without spin. Its barriers differed from our DFT code's by a mean 0.004 eV (0.6% of their mean size), and by at most 0.03."], "outcome": "The top is a saddle that was converged on DFT's forces, with a negative curvature along its mode. DFT relaxations from its two sides gave the structures before and after it. Those could stop at 0.05 eV/Å, so either may be a shelf and no true minimum. The Si–H distance is already 1.94 Å in the minimum before this saddle, which is past what counts as a bond. DFT also followed that first stretch, and its top lies 0.01 eV lower in rev-vdW-DF2, though that is no converged saddle.", "top_above_the_reactants_eV": {"rev-vdW-DF2": 0.07, "r²SCAN+rVV10": 0.06, "optB88-vdW": 0.0, "RPBE": -0.18, "range": "0.25 eV, of values near zero (0.07 eV without RPBE)"}, "top_above_the_free_molecule_eV": {"rev-vdW-DF2": -0.74, "r²SCAN+rVV10": -0.76, "optB88-vdW": -0.71, "RPBE": 0.25, "range": "1.01 eV, 164% of their mean size (0.05 eV without RPBE)", "signs": "differ, but only by RPBE's"}, "reaction_energy_eV": {"rev-vdW-DF2": -0.36, "r²SCAN+rVV10": -0.34, "optB88-vdW": -0.44, "RPBE": -0.49, "range": "0.15 eV, 37% of their mean size (0.10 eV without RPBE)", "signs": "agree"}, "rates": {"about": "By transition-state theory, at kT/h over the highest in free energy of the top and the two sides, with no tunnelling, diffusion or count of equivalent paths. Where two fragments meet, a constant is per site, and is to be multiplied by both coverages. The adsorbate's atoms vibrate harmonically on a rigid slab, with imaginary modes and those under 50 cm⁻¹ raised to that, which understates the entropy of what is loosely bound.", "°C": [200, 300, 400], "forward": {"rev-vdW-DF2_zero_point_change_to_the_top_eV": 0.01, "rev-vdW-DF2_prefactor_over_the_top_at_300_°C_per_s": "2.9e+13", "log10_rate_constant_per_s": {"rev-vdW-DF2": [12.5, 12.7, 12.9], "r²SCAN+rVV10": [12.6, 12.8, 12.9], "optB88-vdW": [13.0, 13.1, 13.1], "RPBE": [13.0, 13.1, 13.1], "range": [0.5, 0.4, 0.2], "range_without_RPBE": [0.5, 0.4, 0.2]}}, "backward": {"rev-vdW-DF2_zero_point_change_to_the_top_eV": 0.0, "rev-vdW-DF2_prefactor_over_the_top_at_300_°C_per_s": "3.5e+12", "log10_rate_constant_per_s": {"rev-vdW-DF2": [8.1, 8.9, 9.4], "r²SCAN+rVV10": [8.3, 9.0, 9.6], "optB88-vdW": [7.6, 8.5, 9.1], "RPBE": [7.0, 8.0, 8.6], "range": [1.3, 1.0, 1.0], "range_without_RPBE": [0.7, 0.5, 0.5]}}, "from_the_gas": {"about": "Of an ideal gas that is trapped at every collision, and then either leaves or takes this step, on 15 sites a nm².", "collisions_per_site_and_s_at_10_Pa": [8400.0, 7600.0, 7000.0], "log10_chance_per_collision": {"rev-vdW-DF2": [0.0, 0.0, -0.1], "r²SCAN+rVV10": [0.0, 0.0, 0.0], "optB88-vdW": [0.0, 0.0, -0.2], "RPBE": [-9.8, -8.9, -8.2], "range": [9.8, 8.9, 8.2], "range_without_RPBE": [0.0, 0.0, 0.2]}}}, "in_rev-vdW-DF2": {"apart": {"Si3H8*": "Si to 1 Si and 1 Ti; H to 1 Si and 1 Ti; H to 1 Ti", "H*": "H to 1 Si and 1 Ti", "SiH3SiHSiH3*": "Si to 1 Si and 1 Ti"}, "along_the_path": {"before": {"eV_against_the_top_on_the_structures_mesh": -0.01, "parting_Si5–H7_Å": 1.94, "bonded": "Si to 1 Si and 1 Ti; H to 1 Si and 1 Ti"}, "top": {"eV_against_the_top_on_the_structures_mesh": 0.0, "parting_Si5–H7_Å": 2.39, "bonded": "Si to 1 Si and 1 Ti; H to 1 Si and 1 Ti"}, "after": {"eV_against_the_top_on_the_structures_mesh": -0.09, "parting_Si5–H7_Å": 2.81, "bonded": "Si to 1 Si; H to 1 Si and 1 Ti"}}, "at_the_top": {"bonds_to_the_slab_Å": {"Si5–Si(s)": [2.52], "Si5–Ti(s)": [2.95], "H7–Si(s)": [1.63], "H7–Ti(s)": [1.89]}, "own_bonds_Å": {"Si1–H2": 1.5, "Si1–H3": 1.49, "Si1–H4": 1.5, "Si1–Si5": 2.35, "Si5–H6": 1.51, "Si5–Si8": 2.37, "Si8–H9": 1.5, "Si8–H10": 1.5, "Si8–H11": 1.49}, "bader_charge_e": -0.67, "bader_charges_e": {"Si1": 1.96, "Si5": 0.53, "Si8": 1.93}, "work_function_eV": {"clean": 4.68, "with_it": 4.64}, "d_band_centre_of_the_bonded_atoms_when_clean_eV": 1.13, "largest_move_of_a_slab_atom_Å": 0.14, "wavenumbers_cm-1": "20i 31 55 73 94 101 133 137 193 360 396 417 444 468 477 516 610 650 816 840 898 904 906 910 1109 1425 2040 2125 2130 2137 2143 2148 2153", "structure_Å": "Si1 0.00 0.00 2.87; H2 0.08 -0.18 4.36; H3 -1.33 -0.50 2.40; H4 0.11 1.46 2.56; Si5 1.77 -1.20 1.90; H6 3.02 -0.53 2.41; H7 3.63 -1.48 0.42; Si8 1.87 -3.28 3.05; H9 2.33 -3.01 4.45; H10 2.85 -4.19 2.39; H11 0.54 -3.95 3.10; Ti(s) 2.49 -0.78 -0.92; Si(s) 0.88 -2.56 -0.03; Si(s) 4.42 -2.34 -0.71"}}, "notes": ["In RPBE the reactant lies above the free molecule at this structure, so that method's rates here mean little.", "In RPBE the top lies below the reactants or the products, so the barrier is only the rise to the higher of those."], "doubts": ["Some of these results are doubtful; see the notes after them."], "notes_on_the_results": {"doubts": ["On PET-MAD the molecule broke as it landed in 20 of 112 tries, so it probably also has a faster way to split than this one."]}, "run_times": ["a search for a fragment's poses with the learned potential PET-MAD (83 atoms): 1,193 s on 16 vCPUs (AMD EPYC).", "a search for a step's saddles with the learned potential PET-MAD (83 atoms): 1,326 s on 16 vCPUs (AMD EPYC).", "rev-vdW-DF2 search for a saddle and its ends in our DFT code, with the learned potential PET-MAD choosing the steps, 3 runs (83 atoms): 276 to 563 s each on 16 vCPUs (AMD EPYC).", "rev-vdW-DF2 relaxation of a slab in our DFT code (72 atoms): 25 s on 16 vCPUs (AMD EPYC).", "rev-vdW-DF2 single point on a slab in our DFT code, with a search for lower electronic states, 3 runs (72 to 83 atoms): 14 to 272 s each on 16 vCPUs (AMD EPYC).", "r²SCAN+rVV10 single point on a slab in our DFT code, with a search for lower electronic states, 2 runs (72 to 83 atoms): 85 to 135 s each on 16 vCPUs (AMD EPYC).", "optB88-vdW single point on a slab in our DFT code, with a search for lower electronic states, 2 runs (72 to 83 atoms): 27 to 49 s each on 16 vCPUs (AMD EPYC).", "RPBE single point on a slab in our DFT code, with a search for lower electronic states, 2 runs (72 to 83 atoms): 19 to 27 s each on 16 vCPUs (AMD EPYC).", "searches for saddles and their ends with a learned potential, and not DFT (83 atoms): 20 s on one shared H100.", "rev-vdW-DF2 force constants of an adsorbate by finite differences in our DFT code, 2 runs (83 atoms): 425 to 467 s each on 16 vCPUs (AMD EPYC)."]}